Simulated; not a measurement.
{"formula": "TeSe2", "space_group": "C2/m", "property": "surface energy and band edges", "of": {"face": "(1 1 1)", "termination": "TeSe2, with TeSe2 at 2.74 Å beneath it as cut"}, "method": {"name": "r²SCAN+rVV10 on a slab, with HSE06 for the band edges that are marked so", "program": "dft", "known_error": "In our tests on ten faces, ionisation energies were on average 0.4 eV off in HSE06 and 0.8 in r²SCAN, and up to 1.1 and 1.7 too low (MgO), and seven faces' affinities 0.3 and 0.4 eV off on average, and up to 0.9 and 1.2; the surface energy is untested."}, "notes": ["Layers, chains or molecules can stay where the learned potential left them, with forces under the limit, so the outer atoms' moves are unsure.", "The cut breaks 5.7 Te–Se (2.82 Å) bonds per nm², for the two new faces together.", "The slab is bare and stoichiometric. A learned potential (PET-OMat) chose its cut and starting positions, from which r²SCAN+rVV10 relaxed it, with its middle held. A reconstruction may have been missed.", "The values leave out spin–orbit coupling.", "The remaining notes are on the crystal's structure and ground state.", "Without spin–orbit coupling, a narrow gap in r²SCAN+rVV10 of a compound of Sb, Te, Hg or Tl can be too wide as well as too narrow."], "values": {"surface_energy_J_per_m2": 0.25, "ionisation_energy_eV": 5.06, "electron_affinity_eV": 4.23, "ionisation_energy_hse06_eV": 5.2, "electron_affinity_hse06_eV": 4.03, "gap_at_face_eV": 0.82, "tensile_surface_stress_averaged_over_directions_N_per_m": -0.3, "outer_atoms_move_out_from_slab_middle_A": {"Se": {"least": -0.04, "greatest": 0.19}, "Te": 0.0}}, "structure": {"cell": {"a": 10.18, "b": 3.925, "c": 5.105, "beta": 109.18}, "sites": [["Te", "2a", 0, 0, 0], ["Se", "4i", 0.4044, 0, 0.5841]], "relaxed_in": "r²SCAN+rVV10", "starting_structure": "a calculated one from the Alexandria database", "slab": {"atoms": 24, "thickness_A": 21.9, "surface_cell": {"a": 5.46, "b": 6.44, "gamma": 88.6}}}, "ground_state": {"method": "r²SCAN+rVV10", "program": "dft", "energy_above_hull_meV_per_atom": 58, "magnetic_order": "none"}, "notes_on_the_results": {"notes": ["Another cut of this face gives 0.27 J/m².", "The remaining notes are on the crystal's structure and ground state.", "The crystal lies 58 meV per atom above another structure of this formula, one from the Materials Project in space group C2, whose strongest bonds, judged by their lengths, form chains."]}, "run_times": {"this_property": ["The learned potential PET-OMat, first guess at the structure, which DFT may not use (3 atoms): 10 s on 4 vCPUs (Intel Xeon).", "The learned potential PET-OMat, screening and relaxations of candidate slabs, 3 runs (at most 128 atoms): from 30 s (1 face) to 72 s (12 faces) on 16 vCPUs, summing to 2.3 min.", "r²SCAN+rVV10 relaxation in a fixed cell, 8 runs (cell with vacuum): from 7 s (9 atoms, 30 k-points, 4 steps) to 96 s (48 atoms, 12 k-points, 8 steps) on 16 vCPUs (AMD EPYC), summing to 5.9 min.", "r²SCAN+rVV10 single point, 7 runs: from 10 s (3 atoms, 336 k-points) to 27 s (18 atoms, 9 k-points, cell with vacuum) on 4 vCPUs, summing to 2.0 min.", "r²SCAN+rVV10 single point, 9 runs (cell with vacuum): from 9 s (15 atoms, 48 k-points) to 42 s (48 atoms, 15 k-points) on 16 vCPUs (AMD EPYC), summing to 3.2 min.", "r²SCAN+rVV10 single point with band energies, 4 runs (cell with vacuum): from 17 s (15 atoms, 48 k-points, bands at 33 k-points) to 72 s (48 atoms, 15 k-points, bands at 17 k-points) on 16 vCPUs (AMD EPYC), summing to 3.0 min.", "r²SCAN+rVV10 single point with band energies (3 atoms, 243 k-points, bands at 1 k-point): 8 s on 4 vCPUs (AMD EPYC).", "HSE06 single point with band energies (3 atoms, 243 k-points, bands at 8 k-points): 16 s on 16 vCPUs (AMD EPYC).", "HSE06 single point, 4 runs (cell with vacuum): from 19 s (9 atoms, 20 k-points) to 2.8 min (36 atoms, 6 k-points) on 16 vCPUs (AMD EPYC), summing to 4.4 min.", "Together these used 5.2 vCPU-hours.", "These runs were for 4 cuts of its faces together."]}}